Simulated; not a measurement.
{"formula": "Y3Mg3RhIr2", "space_group": "P-62m", "property": "electric field gradients and quadrupole couplings", "method": {"name": "r²SCAN", "program": "dft", "known_error": "These runs use's own PAW data, which differ from the ground state's."}, "notes": ["The gradients are for atoms at rest. Vzz is the tensor's principal value of largest size. A coupling is the size of eQVzz/h, for the isotope's tabulated quadrupole moment Q (Stone, IAEA, INDC(NDS)-0833, 2021).", "Spin–orbit coupling is left out, which can move the gradients at and beside Ir. In our tests it moved some heavy elements' by next to nothing, and Bi's in Bi₂Se₃ by over half."], "caution": "Some of these results are doubtful; see the notes after them.", "values": {"sites": {"Y": {"Vzz_1e21_V_per_m2": 3.78, "asymmetry": 0.55}, "Mg": {"Vzz_1e21_V_per_m2": -0.84, "asymmetry": 0.15, "isotope": "25Mg", "quadrupole_coupling_size_MHz": 4.03, "highest_NQR_line_MHz": 1.2}, "Rh": {"Vzz_1e21_V_per_m2": -0.47, "asymmetry": 0.0}, "Ir": {"Vzz_1e21_V_per_m2": 14.3, "asymmetry": 0.0, "Vzz_axis": "along c", "isotope": "191Ir", "quadrupole_coupling_size_MHz": 281, "highest_NQR_line_MHz": 141}}}, "structure": {"cell": {"a": 7.249, "c": 4.046}, "sites": [["Y", "3f", 0.4129, 0, 0], ["Mg", "3g", 0.7566, 0, 0.5], ["Rh", "1a", 0, 0, 0], ["Ir", "2d", "1/3", "2/3", 0.5]], "relaxed_in": "r²SCAN", "starting_structure": "a calculated one from the Open Quantum Materials Database"}, "ground_state": {"method": "r²SCAN", "program": "dft", "energy_above_hull_meV_per_atom": 3, "magnetic_order": "none"}, "notes_on_the_results": {"notes": ["By Löwdin's projections in the DFT code, Ir's d orbitals hold 8.41 electrons, and dxy + dx²−y² − (dxz + dyz)/2 − dz² is +0.04, with z along the axis of Vzz. These counts move charge from anions to cations, so they compare only between sites with like neighbours, and to about 0.03 electron. A positive imbalance makes Vzz more positive, but uneven p orbitals, which aren't counted, often outweigh it.", "The gradient at Ir is less sure than the known error says.", "At Y, Mg and Rh, a coarser mesh of k-points may change the gradient by up to a quarter, or by 0.04 × 10²¹ V/m² where it is small."]}, "run_times": {"this_property": ["r²SCAN single point with electric field gradients (9 atoms, 2,880 k-points): 3.0 min on 4 vCPUs (Intel Xeon).", "r²SCAN single point with electric field gradients on a coarser k-mesh as a check (9 atoms, 1,296 k-points): 89 s on 4 vCPUs (Intel Xeon).", "r²SCAN single point (9 atoms, 588 k-points): 27 s on 4 vCPUs (AMD EPYC).", "Together these used 20 vCPU-minutes."]}}